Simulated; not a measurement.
{"formula": "LaSc2Ga", "space_group": "P4/mmm", "property": "magnetic ground state among collinear orders", "method": {"name": "r²SCAN", "program": "dft", "known_error": "On metals with no moment on V to Ni or in an f shell in our tests, it told rightly whether a magnet has a net moment or is an antiferromagnet in 4 of 7, gave moments to 7 of 18 that have no magnetic order, and made weak magnets' moments several times too large. Its competing phases and elements may have used any of our builds. Put on one zero, their energies agreed within 0.13 meV per atom in nine of ten, but about one magnetic run in fifty ended in another state."}, "notes": ["The moments are spins alone, and a site's is that within a sphere whose radius is about 0.4 of its atom's shortest bond."], "caution": "Some of these results are doubtful; see the notes after them.", "values": {"magnetic_order": "antiferromagnetic", "kind_of_order_is_decided_in_this_method": false, "net_moment_μB_per_formula_unit": 0.0, "site_moments_μB": {"Sc": [0.28, -0.28]}, "list_of_orders": [{"order": "the ground state's order (spins opposed in none of the Sc–Sc pairs at 3.33 Å and all at 5.32 Å)", "energy_meV_per_magnetic_atom": -3.7}, {"order": "spins opposed in all of the Sc–Sc pairs at 3.33 Å and all at 5.32 Å (0.2 μB on Sc)", "energy_meV_per_magnetic_atom": -0.7}, {"order": "no moments", "energy_meV_per_magnetic_atom": 0}]}, "structure": {"cell": {"a": 3.402, "c": 8.431}, "sites": [["La", "1a", 0, 0, 0], ["Sc", "2h", 0.5, 0.5, 0.3039], ["Ga", "1b", 0, 0, 0.5]], "relaxed_in": "r²SCAN", "starting_structure": "a calculated one from the Alexandria database"}, "ground_state": {"method": "r²SCAN", "program": "dft", "energy_above_hull_meV_per_atom": 106}, "notes_on_the_results": {"notes": ["By their coarse meshes of k-points, the list's energies can be several meV off.", "The magnetic order is undecided, since the lowest states are too close to rank with confidence. The values are for one of them. Spins are parallel out to 4.81 Å, and opposed in all of the Sc–Sc pairs at 5.12 Å and in none at 5.84 Å. The spins form (001) layers 3.3 to 5.1 Å apart, two up and two down. DFT often gives a metal weak moments that the real one lacks, so this one's may not be real.", "This is the lowest state found from nine collinear starts. The list's distances and energies, per Sc, are from rougher runs with fewer k-points, on the structure relaxed from parallel spins. With the two compared states relaxed and with the full k-points, this state lies 4.0 meV per Sc below the state without moments."]}}